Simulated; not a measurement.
{"formula": "La8PdIn2", "space_group": "Immm", "property": "plasma frequency and Fermi velocity", "method": {"name": "r²SCAN", "program": "The DFT code and BoltzTraP2 26.3.1", "known_error": "In our tests on 28 metals, its plasma frequencies missed the measured ones by 13% in the median and were mostly too high, most of all in the magnets Fe and FeSn, at 1.7 and 2.6 times the measured."}, "notes": ["BoltzTraP2 interpolated the bands from 1874 irreducible k-points. The sums over the Fermi surface are at 300 K, without spin–orbit coupling. The plasma frequency is Drude's, unscreened. All electrons are taken to have one mean free path λ, which isn't calculated. Correlations that make electrons heavier are left out."], "structure": {"cell": {"a": 5.655, "b": 7.284, "c": 17.119}, "sites": [["La", "4g", 0, 0.2497, 0], ["La", "4i", 0, 0, 0.204], ["La", "8l", 0, 0.236, 0.3698], ["Pd", "2b", 0, 0.5, 0.5], ["In", "4j", 0.5, 0, 0.316]], "relaxed_in": "r²SCAN", "starting_structure": "a calculated one from the Alexandria database"}, "values": {"plasma_frequency_eV": 2.33, "rms_fermi_velocity_1e5_m_per_s": 2.54, "resistivity_times_mean_free_path_1e-16_ohm_m2": 24.9, "lowest_plasma_frequency_eV": 2.05, "highest_plasma_frequency_eV": 2.77, "resistivity_times_mean_free_path_along_best_axis_1e-16_ohm_m2": 19.4, "resistivity_times_mean_free_path_along_worst_axis_1e-16_ohm_m2": 31.8}, "ground_state": {"method": "r²SCAN", "program": "dft", "energy_above_hull_meV_per_atom": 58, "magnetic_order": "none"}, "notes_on_the_results": {"notes": ["The plasma frequency is 2.77 eV along b, 2.12 along a and 2.05 along c, with a root mean square of 2.33. On their own k-mesh, these sums have 1.03 states per eV and atom at the Fermi level.", "The resistivity times λ is 19.4 × 10⁻¹⁶ Ω m² along b, 26.7 along a and 31.8 along c, with a harmonic mean of 24.9."]}, "run_times": {"this_property": ["r²SCAN single point with band energies, 10 runs (11 atoms, 144 k-points): from 14 s (bands at 48 k-points) to 79 s (bands at 937 k-points) on 16 vCPUs (AMD EPYC), summing to 7.5 min.", "BoltzTraP2, band interpolation and Boltzmann transport, 5 runs (11 atoms, 9 bands): from 3 s (48 irreducible k-points) to 18 s (1,874 irreducible k-points) on 4 vCPUs (AMD EPYC), summing to 33 s.", "Together these used 2.0 vCPU-hours."]}}